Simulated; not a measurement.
{"formula": "MgNpS3", "space_group": "P2_1/m", "property": "Mössbauer parameters", "of": {"nucleus": "237Np"}, "method": {"name": "r²SCAN", "program": "dft", "known_error": "In our tests its isomer shifts missed 6 measured ones by 6 mm/s on average, of a range of 92."}, "notes": ["The parameters are for atoms at rest. They are calculated with harder PAW data than usual. Velocities are for the γ ray of 59.54 keV. The coupling is eQVzz, for the ground level's tabulated quadrupole moment Q of +3886 mb (Stone, IAEA, INDC(NDS)-0833, 2021).", "The isomer shift is against NpAl₂, from the density at the nucleus by a straight line that is fitted to the measured shifts of 6 sites. So few sites, of which only one is in a metal, make the known error itself unsure. The one of Np(VI) was missed by 16 mm/s when it was left out of the fit. We haven't compared this nucleus's calculated couplings with measured ones.", "Spin–orbit coupling is left out, which can move the gradients at and beside Np. In our tests it moved some heavy elements' by next to nothing, and Bi's in Bi₂Se₃ by over half.", "The gradients are those of the magnetic state, whose order, uneven filling of the orbitals or slight distortion can give a site a gradient or an asymmetry that the structure's symmetry forbids.", "The remaining notes are on the crystal's structure and ground state.", "A partly filled 5f shell has several states in r²SCAN, and a calculation can end in one that is up to 0.1 eV per atom above the lowest, with another gap and another ranking of the magnetic orders.", "The ground state's moments on neptunium are the spins alone, without the orbital moments that spin–orbit coupling brings. The real moments on neptunium, and their order, may be quite different, or they may vanish.", "r²SCAN puts the filled 5f levels of neptunium too high and the empty ones too low, so the real gap may be much wider than r²SCAN's.", "r²SCAN can choose the wrong magnetic order, or give one to a crystal that really has none."], "structure": {"cell": {"a": 7.287, "b": 3.813, "c": 7.585, "beta": 95.39}, "sites": [["Mg", "2e", 0.1334, 0.25, 0.1637], ["Np", "2e", 0.6213, 0.25, 0.2711], ["S", "2e", 0.1033, 0.25, 0.8264], ["S", "2e", 0.3085, 0.25, 0.4703], ["S", "2e", 0.618, 0.25, 0.8812]], "relaxed_in": "r²SCAN", "starting_structure": "a calculated one from the Alexandria database"}, "values": {"sites": {"Np": {"isomer_shift_mm_per_s": 1, "quadrupole_coupling_mm_per_s": null}}}, "ground_state": {"method": "r²SCAN", "program": "dft", "energy_above_hull_meV_per_atom": 63, "magnetic_order": "antiferromagnetic"}, "notes_on_the_results": {"notes": ["At Np the calculation gives a quadrupole coupling eQVzz of +25.49 mm/s, from Vzz = +13.0 at 87° to its shortest bond (to S) and η = 0.80, with Vzz in 10²¹ V/m².", "No quadrupole coupling is given as a value, since the f shell may be partly filled, and this calculation can't be relied on for which of its orbitals are filled.", "No hyperfine field is given, since at Np it usually comes mostly from the 5f electrons' orbital moment, which needs spin–orbit coupling."]}, "run_times": {"this_property": ["r²SCAN single point with electric field gradients (20 atoms, 120 k-points, spin-polarised, 800 eV cutoff): 3.2 min on 16 vCPUs (Intel Xeon)."]}}